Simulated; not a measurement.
{"formula": "CaLa3Bi2", "space_group": "P-4m2", "property": "a calculation that gave no result", "of": {"calculation": "magnetocrystalline anisotropy", "settings": {"functional": "r2SCAN", "self-consistent": false}}, "method": {"name": "magnetocrystalline anisotropy, for the crystal as relaxed in r²SCAN+rVV10", "program": "dft"}, "caution": "The crystal's structure or ground state is in some doubt; see the notes after the results.", "structure": {"cell": {"a": 4.722, "c": 9.175}, "sites": [["Ca", "1a", 0, 0, 0], ["La", "1b", 0.5, 0.5, 0], ["La", "2g", 0, 0.5, 0.3556], ["Bi", "2g", 0, 0.5, 0.7242]], "relaxed_in": "r²SCAN+rVV10", "starting_structure": "a calculated one from the Alexandria database"}, "ground_state": {"method": "r²SCAN+rVV10", "program": "dft", "energy_above_hull_meV_per_atom": 83, "magnetic_order": "antiferromagnetic"}, "notes_on_the_results": {"notes": ["The anisotropy is not settled, since the spins' response to spin–orbit coupling could not be solved.", "The remaining notes are on the crystal's structure and ground state.", "Only some starts reach its moments, and DFT often gives such a metal moments that the real one lacks, so this one's may not be real."]}, "run_times": {"this_calculation": ["r²SCAN single point with force-theorem magnetic anisotropy, stopped by an error (12 atoms, 98 k-points, spin-polarised): 4.3 min on 16 vCPUs (Intel Xeon)."]}}